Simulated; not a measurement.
{"title": "GeH₄(g) → GeH₃* + H*, at the two atoms of one dimer (bare Si and bare Si) on Si(001)-2×1, with one As atom just under the site", "sort": "dissociative adsorption", "process": "epitaxy on Si from the vapour, or its doping, pretreatment or contamination", "equation": "GeH₄(g) → GeH₃* + H*", "surface": "Si(001)-2×1, with one As atom just under the site: rows of dimers, eight to a cell. It is clean. The site is the two atoms of one dimer (Si and Si), which are bare. In the equation, * marks a group on the surface.", "molecules": ["germane"], "series": [{"series": "dissociative adsorption, as a guest atom changes (reaction: GeH₄(g) → GeH₃* + H*; crystal: Si; face: (001)-2×1; cover of the other sites: none; at the two atoms of one dimer (bare Si and bare Si))", "what_changes": "a guest atom", "here": "with one As atom just under the site"}, {"series": "dissociative adsorption, as the reaction changes (crystal: Si; face: (001)-2×1; cover of the other sites: none; a guest atom: with one As atom just under the site; at the two atoms of one dimer (bare Si and bare Si))", "what_changes": "the reaction", "here": "GeH₄(g) → GeH₃* + H*"}], "method": {"slab": "The slab has 7 atomic layers, and was built at the bulk's r²SCAN+rVV10 lattice constants. Its lowest two layers are held, as is the underside's ending of H. The top's reconstruction and cover were chosen, and weren't tested against others. For this record DFT relaxed all but the 64 held atoms of the slab's 144 (Si₁₁₁AsH₃₂), in a periodic cell of 15.37 by 15.37 Å at 90° (2.36 nm²) that is 25 Å high.", "dft": "Plane-wave PAW DFT in our DFT code, with a cutoff of 510 eV (around which the plane waves fade out), the single k-point (0.25, 0.25), Gaussian smearing of 0.02 eV and a dipole correction. Each gas is one molecule in a box, at the same cutoff. Structures were converged on r²SCAN+rVV10's own forces, to 0.03 eV/Å unless a doubt says otherwise, by our optimiser, in which a learned potential only chooses the next point. Each energy is then a single point with a search for lower electronic states, magnetic ones included. The values in HSE06-D3(BJ), rev-vdW-DF2 and RPBE are such single points on r²SCAN+rVV10's structures, and not those methods' own minima or saddles. RPBE has no dispersion term, so can put a state that dispersion binds, as it does a large adsorbed molecule, far too high.", "search": "Paths were searched with the potential PET-MAD (PET-MAD-S 1.6, learned from r²SCAN without spin), with D3(BJ) added. From 2 choices of reacting atoms it relaxed 200 poses with the bonds half made, tried to climb from 17 of them to saddles, and drove the bonds from 20 other starts, and found 16 paths, repeats included. Some of those tries were on this slab with its other bare atoms of group IV capped by H, since the potential can let them catch the fragments. A saddle from there was only a first guess on the bare slab. 2 of the lowest paths were then tried in DFT. The record gives one that runs downhill from the gas if there is one, and otherwise the lowest, preferring those without side reactions. Each saddle has a negative curvature in DFT, and was followed down on both sides. A lower path, or another reaction altogether, may exist. Any barrier between the gas and the path's start wasn't searched for in DFT. For the product and adsorbed gas, DFT also began from a like step's form, with this step's elements put in and relaxed on a learned potential.", "zero_point_terms": "They are harmonic, from the vibrations of 11 atoms at and around the reacting bonds, with all the others held. Each is for r²SCAN+rVV10's own states, and needn't suit a method whose value is between others.", "warnings": "The optimiser's points go through the program's interface for dynamics, which can warn of a trajectory's energy whenever the search jumps to an unrelated structure. A real change of electronic state at a given structure shows against its single point, and is then listed as a doubt."}, "known_errors": ["This sort of step missed our check against measurements. Against 3 measured activation energies of hydrides' and HCl's sticking on Si(001) and Ge(001), with zero-point terms added and the lowest of our mechanisms for each, r²SCAN+rVV10 was off by 0.33 eV on average (98% of their mean size), and too low in each. On the same structures the error was 0.26 eV (77%) in HSE06-D3(BJ), 0.21 eV (62%) in rev-vdW-DF2, 0.19 eV (57%) in RPBE. An apparent activation energy of sticking is only a rough measure of the saddle's energy from the gas.", "In 94 random steps of this kind, a second search with two to four times the tries found a path more than 0.1 eV lower, or one with no barrier, in 6, where barriers averaged 1.0 eV. Six slower ones hadn't ended, and neither search can find a mechanism that wasn't among its routes.", "On our structures, mostly of non-metals, VASP's single points repeated 133 of r²SCAN+rVV10's barriers to 0.008 eV on average (1% of their mean size), and 159 reaction energies to 0.012 eV (1%). A finer k-mesh moved such values by under 0.01 eV on average (under 1%), and by 0.17 eV at most.", "Energies are electronic ones, extrapolated to no smearing, with no zero-point, thermal or entropy terms and no spin–orbit coupling. They hold for this slab and coverage, and the slab's size wasn't varied for this case."], "doubts": ["Some of these results are doubtful; see the notes after them."], "reacting_bonds": {"site_and_mechanism": "GeH₃ goes to a surface Si atom and H to the other", "bonds_to_form": ["Ge145–Si11", "H146–Si12"], "bonds_to_break": ["Ge145–H146"]}, "outcome": "One saddle was found on the path.", "values": [{"quantity": "barrier", "definition": "The energy of the saddle less that of the adsorbed complex. The path itself starts 0.04 eV above the latter, and no barrier between those two was calculated. In RPBE, another of the path's saddles or minima gives a larger value, which is the one given.", "eV": {"r²SCAN+rVV10": 0.42, "HSE06-D3(BJ)": 0.48, "rev-vdW-DF2": 0.45, "RPBE": 0.41}, "agreement": "The slab's 3 methods with dispersion span 0.06 eV, or 14% of r²SCAN+rVV10's value.", "zero_point_term_to_add_eV": {"r²SCAN+rVV10": -0.03}}, {"quantity": "saddle's energy from the gas", "definition": "The energy of the saddle less that of the reactants apart. It's negative where the saddle lies below the gas's level.", "eV": {"r²SCAN+rVV10": -0.01, "HSE06-D3(BJ)": -0.04, "rev-vdW-DF2": 0.05, "RPBE": 0.41}, "agreement": "The slab's 3 methods with dispersion disagree on the sign, and span 0.09 eV.", "zero_point_term_to_add_eV": {"r²SCAN+rVV10": 0.0}}, {"quantity": "reverse barrier", "definition": "The energy of the saddle less that of the path's end.", "eV": {"r²SCAN+rVV10": 2.21, "HSE06-D3(BJ)": 2.19, "rev-vdW-DF2": 2.04, "RPBE": 2.01}, "agreement": "The slab's 3 methods with dispersion span 0.17 eV, or 8% of r²SCAN+rVV10's value.", "zero_point_term_to_add_eV": {"r²SCAN+rVV10": -0.06}}, {"quantity": "adsorption energy", "definition": "The energy of the adsorbed complex less that of the reactants apart. It's negative where the gas binds, before it reacts. Only places near the reacting sites were searched.", "eV": {"r²SCAN+rVV10": -0.43, "HSE06-D3(BJ)": -0.53, "rev-vdW-DF2": -0.4, "RPBE": 0.14}, "agreement": "The slab's 3 methods with dispersion agree on the sign, and span 0.13 eV, or 30% of r²SCAN+rVV10's value. RPBE, without dispersion, has the opposite sign to r²SCAN+rVV10.", "zero_point_term_to_add_eV": {"r²SCAN+rVV10": 0.03}}, {"quantity": "reaction energy", "definition": "The energy of the path's end less that of the reactants apart. It's negative where the step releases energy. The product is the minimum in which this path ends, and may not be the lowest.", "eV": {"r²SCAN+rVV10": -2.21, "HSE06-D3(BJ)": -2.23, "rev-vdW-DF2": -2.0, "RPBE": -1.6}, "agreement": "The slab's 3 methods with dispersion agree on the sign, and span 0.23 eV, or 10% of r²SCAN+rVV10's value. RPBE, without dispersion, has the same sign as r²SCAN+rVV10.", "zero_point_term_to_add_eV": {"r²SCAN+rVV10": 0.06}}, {"quantity": "reaction energy to the lowest product found", "definition": "The same equation's energy, to the lowest product found, which DFT relaxed from a form that this or a like step had reached. This case's series take this value. Its route or site, before it relaxed: GeH₃ goes to a surface Si atom and H to the other. In it Si11 is bonded to H146, Si27, As23 and Si12; Si12 is bonded to Si28, Si24, Ge145 and Si11; Ge145 is bonded to H148, H149, H147 and Si12; H146 is bonded to Si11.", "eV": {"r²SCAN+rVV10": -2.46, "HSE06-D3(BJ)": -2.55, "rev-vdW-DF2": -2.17, "RPBE": -1.81}, "agreement": "The slab's 3 methods with dispersion agree on the sign, and span 0.38 eV, or 15% of r²SCAN+rVV10's value. RPBE, without dispersion, has the same sign as r²SCAN+rVV10."}], "rate_constants": {"about": "log₁₀ of rates in s⁻¹ over one saddle at one site, by harmonic transition-state theory. Each takes its method's energies, and r²SCAN+rVV10's quantum vibrations of the atoms that the zero-point terms cover, with those under 50 cm⁻¹ raised to that. The spread is that of the methods with dispersion. It isn't the whole error, since tunnelling, other paths, anharmonic motion and the other atoms' entropy are left out. None is given where a barrier is too low for the theory, or from a molecule that the method binds by under 3kT. They haven't been checked against measurements, and aren't rates of growth or etching.", "tables": [{"of": "From the gas over the saddle. It's for a free site and an ideal gas at 1 Torr, and holds while adsorbed molecules mostly desorb again. None is given where they would mostly fill the site.", "rates": [{"celsius": 400, "log10_per_second": {"r²SCAN+rVV10": 2.4, "HSE06-D3(BJ)": 2.7, "rev-vdW-DF2": 2.0, "RPBE": -0.7}, "spread_in_decades": 0.7}, {"celsius": 600, "log10_per_second": {"r²SCAN+rVV10": 2.6, "HSE06-D3(BJ)": 2.8, "rev-vdW-DF2": 2.3, "RPBE": 0.2}, "spread_in_decades": 0.5}, {"celsius": 800, "log10_per_second": {"r²SCAN+rVV10": 2.7, "HSE06-D3(BJ)": 2.9, "rev-vdW-DF2": 2.5, "RPBE": 0.7}, "spread_in_decades": 0.4}, {"celsius": 1000, "log10_per_second": {"r²SCAN+rVV10": 2.8, "HSE06-D3(BJ)": 3.0, "rev-vdW-DF2": 2.6, "RPBE": 1.2}, "spread_in_decades": 0.4}]}, {"of": "From the adsorbed complex over the saddle. The molecule can desorb instead, so this doesn't rank gases by how readily they react. In RPBE another saddle or minimum gives a larger rise, so there the step is probably slower.", "rates": [{"celsius": 400, "log10_per_second": {"r²SCAN+rVV10": 9.4, "HSE06-D3(BJ)": 8.9, "rev-vdW-DF2": 9.2, "RPBE": null}, "spread_in_decades": 0.5}, {"celsius": 600, "log10_per_second": {"r²SCAN+rVV10": 10.1, "HSE06-D3(BJ)": 9.7, "rev-vdW-DF2": 9.9, "RPBE": null}, "spread_in_decades": 0.4}, {"celsius": 800, "log10_per_second": {"r²SCAN+rVV10": 10.5, "HSE06-D3(BJ)": 10.2, "rev-vdW-DF2": 10.4, "RPBE": null}, "spread_in_decades": 0.3}, {"celsius": 1000, "log10_per_second": {"r²SCAN+rVV10": 10.8, "HSE06-D3(BJ)": 10.6, "rev-vdW-DF2": 10.7, "RPBE": null}, "spread_in_decades": 0.2}]}, {"of": "Backwards from the path's end over the saddle.", "rates": [{"celsius": 400, "log10_per_second": {"r²SCAN+rVV10": -3.4, "HSE06-D3(BJ)": -3.2, "rev-vdW-DF2": -2.1, "RPBE": -1.9}, "spread_in_decades": 1.3}, {"celsius": 600, "log10_per_second": {"r²SCAN+rVV10": 0.4, "HSE06-D3(BJ)": 0.5, "rev-vdW-DF2": 1.3, "RPBE": 1.5}, "spread_in_decades": 0.9}, {"celsius": 800, "log10_per_second": {"r²SCAN+rVV10": 2.7, "HSE06-D3(BJ)": 2.8, "rev-vdW-DF2": 3.5, "RPBE": 3.6}, "spread_in_decades": 0.8}, {"celsius": 1000, "log10_per_second": {"r²SCAN+rVV10": 4.3, "HSE06-D3(BJ)": 4.4, "rev-vdW-DF2": 5.0, "RPBE": 5.1}, "spread_in_decades": 0.7}]}]}, "notes": ["HSE06-D3(BJ)'s values are less sure, since the program warned of the surface before the step, the path's start, the saddle, the path's end and the adsorbed complex (dispersion reference change, gap may close).", "RPBE's values are less sure, since the program warned of the saddle (unconfirmed state)."], "states": {"about": "All of these are r²SCAN+rVV10's, unless a key names another method. An atom's number is its place in the cell, and a bonded neighbour is any atom within about 1.3 times the sum of the covalent radii, which at a saddle can be a mere contact. Energies count from the surface before the step, with any arriving gas far away. An imaginary wavenumber is from DFT's curvature along a direction that the optimiser's model gave, so its size is a lower limit. Stiff vibrations are the harmonic ones above 1300 cm⁻¹, of the atoms around the reacting bonds alone. Bader's charges are left out where their basins were doubtful, and on a slab with covalent bonds between like atoms, where their signs can mislead. Löwdin's are on another scale, and are too positive by the electrons that their orbitals miss, as their mean shows. Atoms' moments are Hirshfeld's. A slab's gap and edges are those of the whole thin slab at its k-points, surface states and underside included, so they aren't the material's own. Those points omit Γ, so they can overstate even the slab's gap, and serve only to compare states. Where a molecule has no bound empty level, its LUMO is a state of its box. The dipole is the whole cell's, and is positive where its positive end is on top.", "in_order": [{"state": "the surface before the step", "is": "a minimum", "bonded_neighbours_Å": {"Si11": "Si12 2.37, Si27 2.41, As23 2.50", "Si12": "Si28 2.31, Si24 2.32, Si11 2.37"}, "loewdin_charges_e": {"Si11": -0.08, "Si12": 0.15, "mean of all atoms": 0.04}, "moments_muB": {"cell": 1.0, "Si12": 0.25, "Si7": 0.12, "Si15": 0.11}, "gap_eV": {"r²SCAN+rVV10": 0.23, "HSE06-D3(BJ)": 0.38}, "band_edges_from_the_vacuum_eV": {"r²SCAN+rVV10": {"highest_filled": -4.98, "lowest_empty": -4.75}, "HSE06-D3(BJ)": {"highest_filled": -4.93, "lowest_empty": -4.55}}, "dipole_e_Å": -0.38}, {"state": "the arriving gas", "is": "a molecule of GeH₄", "lengths_Å": {"Ge145–H146": 1.52}, "stiff_vibrations_per_cm": [2165, 2175, 2176, 2176], "bonded_neighbours_Å": {"Ge145": "H146 1.52, H149 1.52, H148 1.52, H147 1.52", "H146": "Ge145 1.52"}, "loewdin_charges_e": {"Ge145": 0.39, "H146": -0.04, "mean of all atoms": 0.04}, "homo_lumo_gap_eV": {"r²SCAN+rVV10": 8.5, "HSE06-D3(BJ)": 8.66}}, {"state": "the adsorbed complex", "is": "a minimum off the path, the lowest that was found with the gas whole, which may lie at another site", "energy_eV": -0.43, "lengths_Å": {"Ge145–H146": 1.63, "H146–Si12": 1.77, "Ge145–Si12": 3.07}, "stiff_vibrations_per_cm": [1637, 2162, 2200, 2216], "bonded_neighbours_Å": {"Si12": "H146 1.77, Si28 2.34, Si24 2.35, Si11 2.43", "Ge145": "H149 1.51, H148 1.51, H147 1.52, H146 1.63", "H146": "Ge145 1.63, Si12 1.77"}, "loewdin_charges_e": {"Si12": 0.21, "Ge145": 0.52, "H146": -0.06, "mean of all atoms": 0.04}, "moments_muB": {"cell": 1.0, "Si4": 0.12, "Si7": 0.11}, "gap_eV": {"r²SCAN+rVV10": 0.11, "HSE06-D3(BJ)": 0.15}, "dipole_e_Å": -0.04}, {"state": "the path's start", "is": "a minimum", "energy_eV": -0.39, "lengths_Å": {"Ge145–Si11": 3.82, "H146–Si12": 1.78, "Ge145–H146": 1.61}, "stiff_vibrations_per_cm": [1754, 2166, 2207, 2221], "bonded_neighbours_Å": {"Si11": "Si27 2.40, Si12 2.42, As23 2.49", "Si12": "H146 1.78, Si28 2.33, Si24 2.35, Si11 2.42", "Ge145": "H148 1.51, H147 1.51, H149 1.52, H146 1.61", "H146": "Ge145 1.61, Si12 1.78"}, "loewdin_charges_e": {"Si11": -0.13, "Si12": 0.22, "Ge145": 0.51, "H146": -0.07, "mean of all atoms": 0.04}, "moments_muB": {"cell": 1.0, "Si4": 0.14, "Si7": 0.14}, "gap_eV": {"r²SCAN+rVV10": 0.12, "HSE06-D3(BJ)": 0.19}, "dipole_e_Å": 0.09}, {"state": "the saddle", "is": "a saddle", "energy_eV": -0.01, "lengths_Å": {"Ge145–Si11": 2.94, "H146–Si12": 1.59, "Ge145–H146": 1.85}, "angles_deg": {"H146–Ge145–Si11": 73, "Ge145–H146–Si12": 124}, "imaginary_wavenumber_per_cm": 242, "stiff_vibrations_per_cm": [1699, 2091, 2147, 2191], "bonded_neighbours_Å": {"Si11": "Si27 2.38, Si12 2.40, As23 2.46, Ge145 2.94", "Si12": "H146 1.59, Si28 2.35, Si24 2.35, Si11 2.40", "Ge145": "H148 1.52, H147 1.52, H149 1.53, H146 1.85, Si11 2.94", "H146": "Si12 1.59, Ge145 1.85"}, "loewdin_charges_e": {"Si11": -0.11, "Si12": 0.2, "Ge145": 0.49, "H146": -0.05, "mean of all atoms": 0.04}, "moments_muB": {"cell": -1.0, "Si4": -0.13, "Si7": -0.12}, "gap_eV": {"r²SCAN+rVV10": 0.11, "HSE06-D3(BJ)": 0.14}, "dipole_e_Å": 0.01}, {"state": "the path's end", "is": "a minimum", "energy_eV": -2.21, "lengths_Å": {"Ge145–Si11": 2.37, "H146–Si12": 1.49, "Ge145–H146": 4.06}, "stiff_vibrations_per_cm": [2111, 2137, 2150, 2159], "bonded_neighbours_Å": {"Si11": "Si27 2.35, Si12 2.40, Ge145 2.37, As23 2.42", "Si12": "H146 1.49, Si24 2.36, Si28 2.36, Si11 2.40", "Ge145": "H149 1.52, H148 1.52, H147 1.53, Si11 2.37", "H146": "Si12 1.49"}, "loewdin_charges_e": {"Si11": 0.13, "Si12": 0.16, "Ge145": 0.27, "H146": -0.04, "mean of all atoms": 0.04}, "moments_muB": {"cell": 1.0, "Si4": 0.14, "Si7": 0.12}, "gap_eV": {"r²SCAN+rVV10": 0.11, "HSE06-D3(BJ)": 0.16}, "dipole_e_Å": -0.24}]}, "structures": {"about": "Positions in Å of the reacting groups and the atoms that hold them, with the vacuum along +z. The slab is periodic in its plane, so two bonded atoms may be printed a cell apart. The minima and saddles are r²SCAN+rVV10's.", "the path's start": "Si11 8.31 7.69 15.31; Si12 10.64 7.71 14.65; As23 7.81 5.83 13.73; Si24 11.42 5.69 13.76; Si27 7.80 9.48 13.79; Si28 11.43 9.73 13.77; Ge145 11.23 7.69 17.77; H146 11.54 7.64 16.19; H147 10.42 8.95 17.99; H148 10.48 6.41 18.07; H149 12.62 7.75 18.37", "the saddle": "Si11 8.37 7.69 15.18; Si12 10.73 7.70 14.73; As23 7.80 5.79 13.72; Si24 11.42 5.67 13.76; Si27 7.78 9.52 13.77; Si28 11.43 9.72 13.77; Ge145 9.93 7.59 17.66; H146 11.15 7.65 16.26; H147 9.14 8.84 17.99; H148 9.29 6.24 17.92; H149 11.27 7.65 18.40", "the path's end": "Si11 8.47 7.71 14.99; Si12 10.87 7.68 14.96; As23 7.82 5.77 13.68; Si24 11.42 5.72 13.78; Si27 7.79 9.57 13.73; Si28 11.41 9.67 13.80; Ge145 7.34 7.43 17.06; H146 11.33 7.66 16.38; H147 5.84 7.30 16.78; H148 7.83 6.16 17.75; H149 7.58 8.64 17.96"}, "notes_on_the_results": {"doubts": ["The program warned of the lowest product in HSE06-D3(BJ) (dispersion reference change)."]}, "run_times": ["relaxations with the learned potential PET-MAD and D3(BJ) (144 atoms): 66 s on 8 vCPUs (Intel Xeon).", "r²SCAN+rVV10 relaxation in our DFT code, with the learned potential PET-MAD choosing the steps, 7 runs (144 to 149 atoms): 357 to 1,104 s each on 16 vCPUs (AMD EPYC, AMD EPYC 9755, Intel Xeon, Intel Xeon 6975P-C).", "r²SCAN+rVV10 single point in our DFT code, with a search for lower electronic states, 10 runs (144 to 149 atoms): 237 to 697 s each on 16 vCPUs (AMD EPYC, AMD EPYC 9755, Intel Xeon, Intel Xeon 6975P-C).", "search for the step's paths with the learned potential PET-MAD and D3(BJ), 2 runs (149 to 163 atoms): 2,300 to 3,365 s each on 16 vCPUs (AMD EPYC, Intel Xeon).", "r²SCAN+rVV10 relaxation of a molecule in our DFT code, with the learned potential PET-MAD choosing the steps (5 atoms): 18 s on 8 vCPUs (AMD EPYC).", "r²SCAN+rVV10 single point of a molecule in our DFT code, with a search for lower electronic states (5 atoms): 19 s on 8 vCPUs (AMD EPYC).", "r²SCAN+rVV10 search for saddles and their ends in our DFT code, with the learned potential PET-MAD choosing the steps (149 atoms): 3,670 s on 16 vCPUs (Intel Xeon).", "rev-vdW-DF2 single point in our DFT code, with a search for lower electronic states, 2 runs (144 to 149 atoms): 157 to 197 s each on 16 vCPUs (AMD EPYC, AMD EPYC 9755).", "RPBE single point in our DFT code, with a search for lower electronic states, 2 runs (144 to 149 atoms): 150 to 242 s each on 16 vCPUs (AMD EPYC, AMD EPYC 9755).", "HSE06-D3(BJ) single point in our DFT code, with a search for lower electronic states (149 atoms): 21 s on one H100.", "rev-vdW-DF2 single point of a molecule in our DFT code, with a search for lower electronic states (5 atoms): 11 s on 8 vCPUs (AMD EPYC).", "RPBE single point of a molecule in our DFT code, with a search for lower electronic states (5 atoms): 6 s on 8 vCPUs (AMD EPYC).", "HSE06-D3(BJ) single point of a molecule in our DFT code, with a search for lower electronic states (5 atoms): 16 s on 8 vCPUs (AMD EPYC).", "HSE06-D3(BJ) single point in our DFT code, with a search for lower electronic states (144 atoms): 23 s on one H200.", "rev-vdW-DF2 single points on 4 structures in our DFT code, with a search for lower electronic states (149 atoms): 1,692 s on 16 vCPUs (AMD EPYC 9755).", "RPBE single points on 4 structures in our DFT code, with a search for lower electronic states (149 atoms): 1,579 s on 16 vCPUs (AMD EPYC 9755).", "HSE06-D3(BJ) single points on 4 structures in our DFT code, with a search for lower electronic states (149 atoms): 102 s on one H100.", "r²SCAN+rVV10 force constants by finite differences in our DFT code, 5 runs (144 to 149 atoms): 1,179 to 4,287 s each on 16 vCPUs (AMD EPYC, AMD EPYC 9755).", "r²SCAN+rVV10 force constants by finite differences in our DFT code (5 atoms): 53 s on 8 vCPUs (AMD EPYC).", "search for paths from the adsorbed complex with the learned potential PET-MAD and D3(BJ) (149 atoms): 4,278 s on 8 vCPUs (AMD EPYC 9755).", "r²SCAN+rVV10 search for a saddle in our DFT code, with the learned potential PET-MAD choosing the steps, 2 runs (149 atoms): 1,782 to 2,709 s each on 16 vCPUs (AMD EPYC 9755)."]}